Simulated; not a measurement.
{"subject": "Diffusion of one Ir adatom on Pt(111) under 1.5% of biaxial compression", "series": ["Adatoms on Pt(111) under 1.5% of biaxial compression, in which the adatom changes", "Ir adatoms on Pt(111), under strain, in which the biaxial strain changes"], "substrate": "The cell has Pt₆₄ and one adatom, in 10.94 × 10.94 Å at 60°, and is 22.3 Å high. It was cut from the fcc crystal (a = 3.926 Å in r²SCAN+rVV10), with close-packed rows along x, and its lowest 32 atoms are held. The clean slab was relaxed in each semilocal method, also from one random shake, which found nothing lower by over 0.02 eV. No other reconstruction was tried, whatever the real face does.", "method": {"r²SCAN+rVV10": "Plane-wave PAW in the DFT code, with a cutoff of 570 eV (the middle of a smooth one), 3 × 3 k-points centred on Γ, Gaussian smearing of 0.15 eV extrapolated to zero, and a dipole correction. Spin is collinear, with a free moment. Each site and saddle is converged to 0.03 eV/Å on DFT's own forces, and each saddle's DFT curvature along its path is negative or nearly zero, unless a doubt says otherwise. Forces had an SCF tolerance of 1e-6 eV an atom, which is looser than the default. Each energy had the default, and the program's search for lower electronic states.", "PBEsol": "Converged in the same way at its own lattice constant (-0.2%), with a cutoff of 420 eV. Its points began at r²SCAN+rVV10's, and it had no search of its own for other sites or paths.", "RPBE": "Converged in the same way at its own lattice constant (+1.7%), with a cutoff of 420 eV. Its points began at r²SCAN+rVV10's, and it had no search of its own for other sites or paths.", "search": "The learned potential PET-MAD-S v1.6.0, corrected to this case's 15 r²SCAN+rVV10 points, proposed the structures. From 6 unlike places it found 2 sites and traced 2 paths between sites, and 4 exchanges with one surface atom, of which DFT followed the lowest if it came within about 0.6 eV of the hops. Every energy here is DFT's, but which sites a saddle joins, and the stability of each point in other directions, rest on that corrected potential. An exchange that DFT didn't follow can still end far below the adatom's lowest site.", "left_out": "The energies have no zero-point or thermal part, and no spin–orbit coupling. The cell is neutral, and the surface has no defects but those named."}, "known_errors": ["No measurement on a strained, capped, alloyed or partly covered metal was compared. Against 87 measured barriers on flat faces, mostly of metals, r²SCAN+rVV10's median error is 26% (0.08 eV), more often too high than too low, which misses our mark of 20%. Between cases that share an adatom or a substrate and differ by over 0.1 eV, it has the right order in 169 of 186 pairs, with a mean error of 47% of the mean difference. The measurements have errors too, and those of different laboratories sometimes differ severalfold. On the 67 that all three have, the median errors are 25% in r²SCAN+rVV10, 26% in PBEsol and 19% in RPBE.", "Against 26 measured adsorption energies of metal atoms, nearly all on metals, r²SCAN+rVV10's median error is 26% (0.53 eV; always guessing the measured median gives 15%), and it binds too strongly in 21. That misses our mark of 10%.", "A harder search from other starts, begun on another potential, was made for 24 random cases of this sort. It changed none of 31 barriers by over 0.03 eV, and 2 more had a value in only one of the searches. Rearranged structures are only met by chance, and it met one over 0.1 eV below the usual search's lowest in 1 of those cases. In one its lowest site was 1.6 eV (20%) higher.", "In 15 random cases on flat metals, two more layers with a finer k-mesh and more vacuum changed barriers by a mean of 0.01 eV (2% of their mean size) and at most 0.03 eV, and adsorption energies by a mean of 0.04 eV (1% or less of their mean size) and at most 0.14 eV. In 1 case the larger cell gave no barrier. In one more the two cells' lowest sites were unlike structures, 2.8 eV apart.", "In 11 random cases on flat metals, a wider cell changed barriers by a mean of 0.01 eV (3% of their mean size) and at most 0.07 eV, and adsorption energies by a mean of 0.04 eV (1% of their mean size) and at most 0.11 eV. In one more the two cells' lowest sites were unlike structures, 1.1 eV apart."], "meanings": "An adsorption energy is from the clean slab and the free atom, and is negative where the atom binds. A barrier for hopping is the highest saddle on the lowest route that was found from the adatom's lowest site to a copy of it, less that site's energy. A structure counts as rearranged, and not as a site, if an atom of the slab has left its place, or if the adatom lies over 2 Å below where it would touch the slab from above (by covalent radii).", "doubts": ["Some of these results are doubtful; see the notes after them."], "energies_eV": {"barrier for hopping, in the easiest direction": {"r²SCAN+rVV10": 0.249, "PBEsol": 0.283, "RPBE": 0.271}, "adsorption energy": {"r²SCAN+rVV10": -4.773, "PBEsol": -5.357, "RPBE": -4.079}}, "agreement_between_methods": ["The barrier for hopping spans 0.034 eV among these 3 methods, or 13% of their mean size.", "The adsorption energy spans 1.278 eV among these 3 methods, or 27% of their mean size.", "They agree on the sign of each energy that more than one of them gives."], "rates_per_second": {"about": "At 25, 100, 250 and 400 °C, for crossing one copy of that saddle from the site that its barrier counts from, by transition-state theory with no tunnelling or recrossing. Every method takes r²SCAN+rVV10's prefactors, which treat the adatom alone, on a held slab, as a quantum harmonic oscillator. The prefactors haven't been checked against measurements, and an error of 0.1 eV in a barrier changes a rate 49-fold at 25 °C and 5.6-fold at 400 °C.", "hopping, in the easiest direction": {"prefactor": "2.1e12, 2.1e12, 2.1e12, 2.1e12 (from vibrations of 2.6, 2.6 and 4.6 THz at the site, and 3.2 and 4.5 THz across the saddle)", "r²SCAN+rVV10": "1.3e8, 9.3e8, 8.5e9, 2.9e10", "PBEsol": "3.5e7, 3.2e8, 4.0e9, 1.6e10", "RPBE": "5.6e7, 4.7e8, 5.2e9, 2.0e10", "fastest_over_slowest": "3.8, 2.9, 2.1, 1.8"}}, "routes_in_r²SCAN+rVV10": {"barrier for hopping, in the easiest direction": "Routes of this height span the whole plane. On the corrected potential one of them has 2 moves, of 1.6 and 1.6 Å, and advances by (-1.4, 2.4) Å."}, "sites_and_saddles_in_r²SCAN+rVV10": {"lowest site": {"place": "an fcc hollow (above no atom of the second layer)", "nearest_neighbours_A": "3 Pt at 2.46", "height_over_the_clean_slab's_outermost_atom_A": 1.81, "most_displaced_atom_of_the_slab": "Pt, by 0.15 Å", "adatom's_Bader_charge_e": 0.14, "adatom's_Hirshfeld_moment_muB": 1.38, "cell's_moment_muB": 4.22, "change_in_the_work_function_eV": -0.6, "atoms_around_the_adatom_A": "Ir 0.00 0.00 0.00; Pt 0.00 1.72 -1.76; Pt 1.49 -0.86 -1.76; Pt -1.49 -0.86 -1.76; Pt 2.75 1.59 -1.82; Pt 0.00 -3.17 -1.82; Pt -2.75 1.59 -1.82"}, "saddle of the hop": {"energy_over_the_lowest_site_eV": 0.249, "place": "0.2 Å from a bridge", "nearest_neighbours_A": "2 Pt at 2.44, 1 Pt at 2.67", "height_over_the_clean_slab's_outermost_atom_A": 1.84, "most_displaced_atom_of_the_slab": "Pt, by 0.19 Å", "adatom's_Bader_charge_e": 0.15, "adatom's_Hirshfeld_moment_muB": 1.58, "cell's_moment_muB": 3.72, "change_in_the_work_function_eV": -0.57, "adatom's_rough_share_of_the_motion_along_the_path": 0.76, "atoms_around_the_adatom_A": "Ir 0.00 0.00 0.00; Pt -0.57 -1.44 -1.89; Pt 0.97 1.21 -1.89; Pt -1.82 1.05 -1.66; Pt 2.20 -1.27 -1.72; Pt -3.26 -1.31 -1.83; Pt -0.49 3.48 -1.83; Pt -0.49 0.28 -4.13"}, "other site 1": {"energy_over_the_lowest_site_eV": 0.162, "place": "an hcp hollow (above an atom of the second layer)", "nearest_neighbours_A": "3 Pt at 2.48", "height_over_the_clean_slab's_outermost_atom_A": 1.87, "most_displaced_atom_of_the_slab": "Pt, by 0.11 Å", "adatom's_Bader_charge_e": 0.17, "adatom's_Hirshfeld_moment_muB": 1.82, "cell's_moment_muB": 5.38, "change_in_the_work_function_eV": -0.6, "atoms_around_the_adatom_A": "Ir 0.00 0.00 0.00; Pt 0.00 -1.68 -1.82; Pt -1.46 0.84 -1.82; Pt 1.46 0.84 -1.82; Pt -2.76 -1.59 -1.86; Pt 2.76 -1.59 -1.86; Pt 0.00 3.19 -1.86; Pt 0.00 0.00 -4.15"}}, "clean_surface": {"work_function_eV": {"r²SCAN+rVV10": 5.85, "PBEsol": 5.82, "RPBE": 5.57}, "top_layer's_d_band_centre_from_the_Fermi_level_eV": {"r²SCAN+rVV10": {"Pt": -2.41}}}, "free_atom": {"moment_muB": {"r²SCAN+rVV10": 3.0, "PBEsol": 3.0, "RPBE": 3.0}}, "notes_on_the_results": {"doubts": ["For the clean slab, the program warned in r²SCAN+rVV10 that it couldn't rule out a lower magnetic state."]}, "run_times": ["r²SCAN+rVV10 relaxation of a bulk metal in the DFT code (1 atoms): 10 s on 8 vCPUs (AMD EPYC).", "r²SCAN+rVV10 relaxation of a clean slab (64 atoms): 1,061 s on 16 vCPUs (AMD EPYC).", "search for sites and paths on the learned potential PET-MAD-S v1.6.0 (65 atoms): 712 s on 8 vCPUs (AMD EPYC).", "r²SCAN+rVV10 single points that steer the search in the DFT code, 4 runs (65 atoms): 16 to 37 s each on one H100.", "search for sites and paths on the learned potential PET-MAD-S v1.6.0, corrected to the DFT points so far, 3 runs (65 atoms): 87 to 296 s each on 8 vCPUs (AMD EPYC, Intel Xeon).", "r²SCAN+rVV10 points that settle a minimum, and its search for lower states, in the DFT code, 2 runs (65 atoms): 53 to 75 s each on one H100.", "r²SCAN+rVV10 points that settle a saddle, and its search for lower states, in the DFT code (65 atoms): 56 s on one H100.", "r²SCAN+rVV10 single point of a clean slab, with the search for lower states, in the DFT code (64 atoms): 2,385 s on 16 vCPUs (Intel Xeon 6975P-C).", "r²SCAN+rVV10 states of a free atom in the DFT code (1 atoms): 242 s on 8 vCPUs (AMD EPYC).", "r²SCAN+rVV10 single points for the adatom's vibrations in the DFT code, 2 runs (65 atoms): 56 to 57 s each on one H100.", "PBEsol relaxation of a bulk metal in the DFT code (1 atoms): 7 s on 8 vCPUs (AMD EPYC).", "PBEsol relaxation of a clean slab, 2 runs (64 atoms): 53 to 374 s each on 16 vCPUs (AMD EPYC).", "PBEsol single point of a clean slab, with the search for lower states, in the DFT code (64 atoms): 192 s on 16 vCPUs (AMD EPYC).", "PBEsol states of a free atom in the DFT code (1 atoms): 30 s on 8 vCPUs (AMD EPYC).", "PBEsol points that settle a minimum, and its search for lower states, in the DFT code, 2 runs (65 atoms): 33 to 36 s each on one H100.", "PBEsol points that settle a saddle, and its search for lower states, in the DFT code (65 atoms): 73 s on one H100.", "RPBE relaxation of a bulk metal in the DFT code (1 atoms): 8 s on 8 vCPUs (AMD EPYC).", "RPBE relaxation of a clean slab, 2 runs (64 atoms): 25 to 368 s each on 16 vCPUs (AMD EPYC, Intel Xeon).", "RPBE single point of a clean slab, with the search for lower states, in the DFT code (64 atoms): 284 s on 16 vCPUs (Intel Xeon).", "RPBE states of a free atom in the DFT code (1 atoms): 49 s on 8 vCPUs (AMD EPYC).", "RPBE points that settle a minimum, and its search for lower states, in the DFT code, 2 runs (65 atoms): 29 to 42 s each on one H100.", "RPBE points that settle a saddle, and its search for lower states, in the DFT code (65 atoms): 35 s on one H100."]}